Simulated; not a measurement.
{"formula": "Ca(BH4)2", "space_group": "P4_2/m", "property": "spin–orbit splittings at the band edges", "method": {"name": "r²SCAN with spin–orbit coupling", "program": "dft", "known_error": "In our tests on 11 semiconductors with no atom heavier than tellurium, r²SCAN's split-off energies were typically 5% under the measured ones (in Carrier and Wei, arXiv:cond-mat/0403409), while its gaps are usually too narrow, and its spin splittings have had only one test against measurement (Sakano et al., arXiv:1205.3005)."}, "notes": ["The bands, and so the gap, were made self-consistent with spin–orbit coupling, with no atom moved.", "The crystal has an inversion, which with time reversal keeps every level twofold, so no band's spins are split.", "The remaining notes are on the crystal's structure and ground state.", "The gap in r²SCAN is typically 20 to 30% too narrow, by our tests."], "caution": "The crystal's structure or ground state is in some doubt; see the notes after the results.", "structure": {"cell": {"a": 6.685, "c": 4.373}, "sites": [["Ca", "2c", 0, 0.5, 0], ["B", "4j", 0.2792, 0.1845, 0], ["H", "4j", 0.0982, 0.1734, 0], ["H", "4j", 0.3336, 0.0111, 0], ["H", "8k", 0.2733, 0.6599, 0.2742]], "relaxed_in": "r²SCAN", "starting_structure": "a calculated one from the Materials Project"}, "values": {"r²SCAN_gap_without_the_coupling_eV": 5.69, "r²SCAN_gap_with_the_coupling_eV": 5.69, "valence_top_at": "M", "conduction_bottom_at": "R", "valence_spin_splitting_meV": 0, "valence_spin_splitting_coefficient_α_eV_Å": 0, "conduction_spin_splitting_meV": 0, "conduction_spin_splitting_coefficient_α_eV_Å": 0}, "ground_state": {"method": "r²SCAN", "program": "dft", "energy_above_hull_meV_per_atom": 9, "magnetic_order": "none"}, "notes_on_the_results": {"notes": ["Without the coupling, neither edge is a threefold level that lies clear of the other bands, so no split-off energy is given.", "The remaining notes are on the crystal's structure and ground state.", "The crystal's relaxation began in space group P4_2 with 22 atoms in the primitive cell, and ended within 0.03 Å of the higher symmetry of space group P4_2/m.", "The crystal lies 9 meV per atom above another structure of this formula, one from the Materials Project in space group Fddd."]}, "run_times": {"this_property": ["r²SCAN+SOC single point with band energies (22 atoms, 48 k-points, with a search for the band edges over many further k-points): 6 s on 16 vCPUs (Intel Xeon)."]}}